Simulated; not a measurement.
{"step": "AlClI* → AlI* + Cl*", "face": "Al₃Ta(110)", "about": "Part of a network of reactions for the thermal atomic layer deposition of Al3Ta on itself. The slab was cut from the crystal at rev-vdW-DF2's lattice (a = 3.846, c = 8.550 Å), and is 8.1 Å thick, with its lowest 57% of atoms held and Al outermost. In rev-vdW-DF2 it had the lowest surface energy of 23 endings of 9 low-index faces that aren't polar, each in its smallest cell, at chemical potentials midway between those of the film's equilibria with its two neighbouring solids. In rev-vdW-DF2's tests of this slab with Cl, CO and an adatom, a finer k-mesh than the energies' moved an energy of adsorption by up to 0.01 eV (0.7%), a wider cell (where the site was the same) by 0.01 eV (0.6%), and more held layers by 0.04 eV (2.3%), where the percentages are of those energies' mean size.", "method": "Plane-wave PAW DFT in our DFT code. rev-vdW-DF2 made the structures and vibrations, from starts that learned potentials proposed, and r²SCAN+rVV10, optB88-vdW and RPBE are single points on those structures. optB88-vdW is close kin to rev-vdW-DF2, so their agreement shows little, and RPBE has no dispersion, so it binds large fragments too weakly. A star marks what is adsorbed. Each fragment is alone in its cell on a clean face, where a film that grows is crowded and rough. Energies are electronic, with no zero-point energy unless they say so. The slab is Al66Ta18, with its lowest 48 atoms held, in a cell of 1.40 nm² by 25 Å, with a dipole correction. Its k-mesh is 2×2 shifted for structures and 3×3 for energies, which are extrapolated from a Gaussian smearing of 0.2 eV. Each energy had a search for lower electronic states. rev-vdW-DF2's also tested for a magnet, and the other methods have spin only where it found one. Wavenumbers are with the slab held still, so by the reduced mass the stretch of a bond to one of its atoms is too low, by up to about half where that atom is much the lighter. Reactants and products are each at their lowest found, and apart, from runs that aren't among those timed here. Atoms count as bonded within 1.22 times the sum of their covalent radii plus 0.1 Å, and hollows of different stacking aren't told apart.", "search": "The learned potential PET-MAD began 18 scans and 40 guesses with the bonds half made, and refined the lowest, which it also tried at 24 other places. Another learned potential climbed from 32 copies of the lowest tops. DFT tried 3 of the lowest paths, and a lower one may exist. Moves between sites and conformers are taken to be faster than the step. One calculator jumped between all these structures, which is the likely cause of any warning on its trajectory's energy.", "known_errors": ["Against 15 barriers of small molecules on Ru, Rh, Ir and NiAl, derived from measurements (three are those of functionals that match molecular beams, one of them RPBE), the mean absolute error was 0.41 eV (46% of the mean size) in rev-vdW-DF2, 0.50 (55%) in r²SCAN+rVV10, 0.35 (39%) in optB88-vdW and 0.16 (18%) in RPBE. On average rev-vdW-DF2 put the 7 from the gas 0.56 eV (77%) too low, the 5 splittings on the surface 0.29 eV (31%) too low and the 3 recombinations 0.28 eV (22%) too high. In rev-vdW-DF2, 29 differences between them of over 0.2 eV (0.87 on average) were 58% off, and 86% had the right sign. So rev-vdW-DF2 missed our pass mark (0.2 eV and 25%, with differences under 50% off and 85% right in sign). RPBE met it. Trends between faces are barely tested. No measured case had a halogen, a precursor or a large ligand, or was on Mo or a silicide.", "In all 26 whole reactions that were checked against tabulated enthalpies (of metal halides, carbonyls and RuO₄), all four methods put the way from the gaseous precursor to the film too far uphill, by a mean 1.6 to 1.9 eV a molecule (47% to 57% of the mean size). Their spread doesn't show this error, and how it's shared among the steps is unknown.", "A random 162 steps were searched again on PET-MAD alone, about three times as hard and from another seed. In rev-vdW-DF2 its top was over 0.1 eV lower (about 14% of a typical barrier) in 24, and that much higher in 11. Only 10 of the lower ones were converged saddles that lead to the products, and those were at most 0.5 eV lower.", "As a test of the program alone, VASP made r²SCAN+rVV10 single points on the same structures for 1099 steps of smaller fragments without spin. Its barriers differed from our DFT code's by a mean 0.004 eV (0.6% of their mean size), and by at most 0.03."], "outcome": "The top is a saddle that was converged on DFT's forces, with a negative curvature along its mode. DFT relaxations from its two sides gave the structures before and after it. Those could stop at 0.05 eV/Å, so either may be a shelf and no true minimum.", "top_above_the_reactants_eV": {"rev-vdW-DF2": 0.49, "r²SCAN+rVV10": 0.6, "optB88-vdW": 0.47, "RPBE": 0.5, "range": "0.13 eV, 25% of their mean size (0.13 eV without RPBE)"}, "reaction_energy_eV": {"rev-vdW-DF2": 0.46, "r²SCAN+rVV10": 0.62, "optB88-vdW": 0.43, "RPBE": 0.46, "range": "0.19 eV, 39% of their mean size (0.19 eV without RPBE)", "signs": "agree"}, "rates": {"about": "By transition-state theory, at kT/h over the highest in free energy of the top and the two sides, with no tunnelling, diffusion or count of equivalent paths. Where two fragments meet, a constant is per site, and is to be multiplied by both coverages. The adsorbate's atoms vibrate harmonically on a rigid slab, with imaginary modes and those under 50 cm⁻¹ raised to that, which understates the entropy of what is loosely bound.", "°C": [200, 300, 400], "forward": {"rev-vdW-DF2_zero_point_change_to_the_top_eV": -0.01, "rev-vdW-DF2_prefactor_over_the_top_at_300_°C_per_s": "1.8e+12", "log10_rate_constant_per_s": {"rev-vdW-DF2": [7.1, 8.0, 8.7], "r²SCAN+rVV10": [5.9, 7.0, 7.8], "optB88-vdW": [7.3, 8.2, 8.8], "RPBE": [7.0, 7.9, 8.6], "range": [1.4, 1.2, 1.0], "range_without_RPBE": [1.4, 1.2, 1.0]}}, "backward": {"rev-vdW-DF2_zero_point_change_to_the_top_eV": -0.01, "rev-vdW-DF2_prefactor_over_the_top_at_300_°C_per_s": "3.1e+12", "log10_rate_constant_per_s": {"rev-vdW-DF2": [12.2, 12.3, 12.3], "r²SCAN+rVV10": [12.7, 12.7, 12.7], "optB88-vdW": [12.1, 12.2, 12.2], "RPBE": [12.1, 12.2, 12.3], "range": [0.6, 0.5, 0.5], "range_without_RPBE": [0.6, 0.5, 0.5]}}}, "in_rev-vdW-DF2": {"apart": {"AlClI*": "Al to 4 Al and 1 Ta; Cl to 1 Al; I to 1 Al", "AlI*": "Al to 4 Al and 1 Ta; I to 1 Al", "Cl*": "Cl to 2 Al"}, "along_the_path": {"before": {"eV_against_the_top_on_the_structures_mesh": -0.53, "parting_Al1–Cl2_Å": 2.24, "bonded": "Al to 4 Al and 1 Ta; Cl to 1 Al; I to 1 Al"}, "top": {"eV_against_the_top_on_the_structures_mesh": 0.0, "parting_Al1–Cl2_Å": 3.32, "bonded": "Al to 4 Al and 1 Ta; Cl to 2 Al; I to 1 Al"}, "after": {"eV_against_the_top_on_the_structures_mesh": -0.06, "parting_Al1–Cl2_Å": 3.87, "bonded": "Al to 4 Al and 1 Ta; Cl to 2 Al; I to 1 Al"}}, "at_the_top": {"bonds_to_the_slab_Å": {"Al1–Al(s)": [2.51, 2.87, 2.87, 3.11], "Al1–Ta(s)": [2.62], "Cl2–Al(s)": [2.3, 2.83], "I3–Al(s)": [3.18]}, "own_bonds_Å": {"Al1–I3": 2.59}, "bader_charge_e": "not given, as its basins were doubtful", "work_function_eV": {"clean": 4.01, "with_it": 4.42}, "d_band_centre_of_the_bonded_atoms_when_clean_eV": 0.47, "largest_move_of_a_slab_atom_Å": 0.47, "wavenumbers_cm-1": "71i 22 25 70 87 137 227 237 363", "structure_Å": "Al1 0.00 0.00 1.22; Cl2 -2.84 1.44 2.17; I3 0.56 -1.70 3.08; Ta(s) -0.62 -0.37 -1.31; Al(s) 2.10 -0.25 -1.05; Al(s) -1.89 1.85 0.12; Al(s) 0.78 -2.49 0.01; Al(s) 0.89 2.16 0.31; Al(s) -4.65 1.85 0.04"}}, "notes_on_the_results": {"doubts": ["AlI* moves an atom of the slab by 0.86 Å, so it doesn't simply lie on the face as that was cut."]}, "run_times": ["a search for a fragment's poses with the learned potential PET-MAD (87 atoms): 470 s on 16 vCPUs (AMD EPYC).", "a search for a step's saddles with the learned potential PET-MAD (87 atoms): 759 s on 16 vCPUs (AMD EPYC).", "rev-vdW-DF2 search for a saddle and its ends in our DFT code, with the learned potential PET-MAD choosing the steps, 2 runs (87 atoms): 397 to 501 s each on 16 vCPUs (AMD EPYC).", "rev-vdW-DF2 relaxation of a slab in our DFT code (84 atoms): 35 s on 16 vCPUs (AMD EPYC).", "rev-vdW-DF2 single point on a slab in our DFT code, with a search for lower electronic states, 3 runs (84 to 87 atoms): 18 to 331 s each on 16 vCPUs (AMD EPYC, Intel Xeon).", "r²SCAN+rVV10 single point on a slab in our DFT code, with a search for lower electronic states, 2 runs (84 to 87 atoms): 126 to 143 s each on 16 vCPUs (AMD EPYC).", "optB88-vdW single point on a slab in our DFT code, with a search for lower electronic states, 2 runs (84 to 87 atoms): 29 to 77 s each on 16 vCPUs (AMD EPYC, Intel Xeon).", "RPBE single point on a slab in our DFT code, with a search for lower electronic states, 2 runs (84 to 87 atoms): 28 to 68 s each on 16 vCPUs (AMD EPYC, Intel Xeon).", "searches for saddles and their ends with a learned potential, and not DFT (87 atoms): 8 s on one shared H100.", "rev-vdW-DF2 force constants of an adsorbate by finite differences in our DFT code (87 atoms): 327 s on 16 vCPUs (AMD EPYC)."]}